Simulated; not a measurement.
{"formula": "AlS", "space_group": "P6_3/mmc", "property": "spin–orbit splittings at the band edges", "method": {"name": "r²SCAN with spin–orbit coupling", "program": "dft", "known_error": "In our tests on 11 semiconductors with no atom heavier than tellurium, r²SCAN's split-off energies were typically 5% under the measured ones (in Carrier and Wei, arXiv:cond-mat/0403409), while its gaps are usually too narrow, and its spin splittings have had only one test against measurement (Sakano et al., arXiv:1205.3005)."}, "notes": ["The bands, and so the gap, were made self-consistent with spin–orbit coupling, with no atom moved.", "The crystal has an inversion, which with time reversal keeps every level twofold, so no band's spins are split.", "Coordinates of k are in the reciprocal axes of the conventional cell.", "The remaining notes are on the crystal's structure and ground state.", "The gap in r²SCAN+rVV10 is typically 20 to 30% too narrow, by our tests."], "structure": {"cell": {"a": 3.563, "c": 15.902}, "sites": [["Al", "4f", "1/3", "2/3", 0.1685], ["S", "4f", "1/3", "2/3", 0.6026]], "relaxed_in": "r²SCAN+rVV10", "starting_structure": "a guess, made by putting other elements into another crystal's structure, and relaxing or resizing it with learned potentials"}, "values": {"r²SCAN_gap_without_the_coupling_eV": 1.72, "r²SCAN_gap_with_the_coupling_eV": 1.72, "valence_top_at": "near k = (0.03, 0, 0)", "conduction_bottom_at": "M", "valence_spin_splitting_meV": 0, "valence_spin_splitting_coefficient_α_eV_Å": 0, "conduction_spin_splitting_meV": 0, "conduction_spin_splitting_coefficient_α_eV_Å": 0}, "ground_state": {"method": "r²SCAN+rVV10", "program": "dft", "energy_above_hull_meV_per_atom": 39, "magnetic_order": "none"}, "notes_on_the_results": {"notes": ["Without the coupling, neither edge is a threefold level that lies clear of the other bands, so no split-off energy is given."]}, "run_times": {"this_property": ["r²SCAN single point, 2 runs (8 atoms): 5 s (98 k-points) and 6 s (363 k-points) on 4 vCPUs (Intel Xeon).", "r²SCAN single point with band energies, 2 runs (8 atoms, 98 k-points): 7 s (bands at 25 k-points) and 8 s (bands at 53 k-points) on 4 vCPUs (Intel Xeon).", "r²SCAN+SOC single point with band energies (8 atoms, 98 k-points, with a search for the band edges over many further k-points): 7 s on 16 vCPUs (Intel Xeon).", "Together these used 3.6 vCPU-minutes."]}}